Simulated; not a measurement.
{"formula": "CaCu4In", "space_group": "F-43m", "property": "surface energy and work function", "of": {"face": "(1 1 1)", "terminations": ["3 Cu, with In at 1.55 Å beneath it as cut", "Ca, with Cu at 0.53 Å beneath it as cut"]}, "method": {"name": "r²SCAN on a slab", "program": "dft", "known_error": "In our r²SCAN tests, work functions were 0.2 eV too low on average and up to 0.7 (37 faces of 16 crystals), and five elements' mean surface energies within 21% of measurement; compounds' are untested."}, "notes": ["The surface stress is rough: in our test on one face of a metal, it went from 0.8 to 1.9 N/m with the mesh and the thickness.", "The cut breaks 26.8 Ca–Cu (2.98 Å), 13.4 Cu–Cu (2.56 Å), 13.4 Cu–In (2.98 Å) and 4.5 Ca–In (3.11 Å) bonds per nm², for the two new faces together.", "The slab's two sides differ, so its energy and stress are their means, and any pair of numbers is in the order of the terminations.", "The slab is bare and stoichiometric. A learned potential (PET-OMat) chose its cut and starting positions, from which r²SCAN relaxed it, with its middle held. A reconstruction may have been missed, and no other thickness was tried."], "values": {"mean_surface_energy_J_per_m2": 1.13, "work_function_eV": [4.35, 2.77], "mean_tensile_surface_stress_averaged_over_directions_N_per_m": 1.0, "outer_atoms_move_out_from_slab_middle_A": [{"Cu": -0.13}, {"Ca": 0.17}]}, "structure": {"cell": {"a": 7.186}, "sites": [["Ca", "4a", 0, 0, 0], ["Cu", "16e", 0.6243, 0.6243, 0.6243], ["In", "4c", 0.25, 0.25, 0.25]], "relaxed_in": "r²SCAN", "starting_structure": "a calculated one from the Materials Project", "slab": {"atoms": 24, "thickness_A": 16.6, "surface_cell": {"a": 5.08, "b": 5.08, "gamma": 120.0}}}, "ground_state": {"method": "r²SCAN", "program": "dft", "energy_above_hull_meV_per_atom": 22, "magnetic_order": "none"}, "run_times": {"this_property": ["The learned potential PET-OMat, first guess at the structure, which DFT may not use (6 atoms): 8 s on 4 vCPUs (AMD EPYC).", "The learned potential PET-OMat, screening and relaxations of candidate slabs, 3 runs (at most 112 atoms): from 32 s (1 face) to 1.9 min (7 faces) on 16 vCPUs (Intel Xeon), summing to 3.1 min.", "r²SCAN relaxation in a fixed cell, 5 runs (cell with vacuum): from 23 s (24 atoms, 64 k-points, 4 steps) to 66 s (30 atoms, 48 k-points, 4 steps) on 16 vCPUs (AMD EPYC), summing to 4.1 min.", "r²SCAN single point, 6 runs: from 22 s (24 atoms, 121 k-points, cell with vacuum) to 61 s (30 atoms, 88 k-points, cell with vacuum) on 16 vCPUs (AMD EPYC), summing to 4.6 min.", "r²SCAN single point, 3 runs (6 atoms): from 57 s (1,936 k-points) to 1.8 min (2,288 k-points) on 4 vCPUs (AMD EPYC), summing to 3.8 min.", "Together these used 3.4 vCPU-hours.", "These runs were for 5 cuts of its faces together."]}}